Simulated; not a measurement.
{"formula": "ZrFeAl", "space_group": "Imma", "property": "orbital make-up of the electronic states", "method": {"name": "r²SCAN, with Löwdin's projections of the states", "program": "our DFT code", "known_error": "In our tests on 61 crystals, our DFT code and VASP agreed within 0.05 eV on a centre and 1 point on a share nine times in ten, but another choice of orbitals often changes a share by 10 to 60% of itself, and typically moves a centre by 0.1 eV, or by 0.3 for an early metal's d and 0.7 for a metal's p."}, "notes": ["Our DFT code projects the states on free atoms' orbitals, made orthogonal by Löwdin's method, and our own script averages over energy, so counts and shares are approximate.", "A shell's centre is the mean energy of the middle 80% of its filled states, over all its element's atoms, and its marks are the means around their 10% and 90% points. Its count includes its share of the bonds, so a formally empty shell has one too.", "Energies are from the Fermi level, and states are counted down to −12 eV, or −17 for Zr 4d and Al 3p. A shell may have gaps between its marks, so its centre is a mean and needn't be a level. Weight in a distant band can pull a mark far out, and the centre too.", "Densities of states are of both spins, and are converged to about 5%, except beside narrow peaks and in dips. Those at the Fermi level are averaged over about 0.1 eV, so beside a steep edge they take in its tail.", "The rest of the states lies in shells that aren't named, such as most elements' outer s, or in no orbital, as between the atoms. Most metals' empty p shells aren't projected on, so their neighbours' counts and shares take in part of that weight.", "The remaining notes are on the crystal's structure and ground state.", "r²SCAN puts the magnetic metals Cr, Fe and Co too low in energy beside many of their compounds, so one that has been made can seem unstable, most of all where that element is among its competing phases.", "r²SCAN can give a metal moments that are too large, or that the real one lacks, and can choose the wrong order."], "values": {"filled_shells": {"Zr 4d": {"electrons_per_atom": 3.1, "centre_eV": -1.84, "lower_mark_eV": -4.6, "upper_mark_eV": -0.4}, "Fe 3d": {"electrons_per_atom": 6.7, "centre_eV": -2.43, "lower_mark_eV": -3.9, "upper_mark_eV": -0.7}, "Al 3p": {"electrons_per_atom": 2.5, "centre_eV": -2.98, "lower_mark_eV": -6.1, "upper_mark_eV": -0.9}}, "states_at_the_fermi_level_per_eV_per_atom": 0.55, "mean_states_per_eV_per_atom_in_ranges_from_the_fermi_level": {"−1.5 to 0 eV": 0.95, "−0.3 to 0 eV": 0.62, "0 to 0.3 eV": 0.5, "0 to 1.5 eV": 0.76}, "shares_at_the_fermi_level_percent": {"Zr 4d": 44, "Fe 3d": 36, "Al 3p": 11, "the rest": 10}, "states_at_the_fermi_level_per_eV_per_atom_of_its_element": {"Zr 4d": 0.72, "Fe 3d": 0.59, "Al 3p": 0.18}}, "structure": {"cell": {"a": 5.134, "b": 5.242, "c": 7.215}, "sites": [["Zr", "4e", 0, 0.25, 0.6203], ["Fe", "4c", 0.25, 0.25, 0.25], ["Al", "4a", 0, 0, 0]], "relaxed_in": "r²SCAN", "starting_structure": "a calculated one from the Alexandria database"}, "ground_state": {"method": "r²SCAN", "program": "our DFT code", "energy_above_hull_meV_per_atom": 6, "magnetic_order": "ferrimagnetic"}, "notes_on_the_results": {"notes": ["Within 1.5 eV of the Fermi level the density of states, per eV and atom and averaged over about 0.1 eV, is highest (1.36) at −1.10 eV. Within 1.5 eV of the Fermi level it is lowest (0.47) at +0.25 eV."]}, "run_times": {"this_property": ["Our DFT code, r²SCAN single point with density of states (6 atoms, 10×10×10 k-mesh, 18×18×18 k-mesh for the density of states, spin-polarised): 32 s on 16 vCPUs (AMD EPYC)."]}}